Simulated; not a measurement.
{"formula": "ScSAt", "space_group": "Pmmn", "property": "spin–orbit splittings at the band edges", "method": {"name": "r²SCAN with spin–orbit coupling", "program": "dft", "known_error": "In our tests on 11 semiconductors with no atom heavier than tellurium, r²SCAN's split-off energies were typically 5% under the measured ones (in Carrier and Wei, arXiv:cond-mat/0403409), while its gaps are usually too narrow, and its spin splittings have had only one test against measurement (Sakano et al., arXiv:1205.3005)."}, "notes": ["The bands, and so the gap, were made self-consistent with spin–orbit coupling, with no atom moved.", "The crystal has an inversion, which with time reversal keeps every level twofold, so no band's spins are split.", "Coordinates of k are in the reciprocal axes of the conventional cell.", "The remaining notes are on the crystal's structure and ground state.", "Nearly all the compounds of At from which the hull is built are copies of like elements' compounds, so a missing competing phase is likelier than usual.", "Spin–orbit coupling, left out unless a result names it, is strong in At. In our r²SCAN tests it raised four astatides' formation energies by 0.2 eV per At atom, lowered KAtF₄'s by as much, and narrowed the astatides' gaps by up to 0.9 eV.", "The gap in r²SCAN+rVV10 is typically 20 to 30% too narrow, by our tests.", "With spin–orbit coupling a gap in r²SCAN+rVV10 is usually too narrow, so it needn't be nearer the real one than the gap without."], "caution": "Some of these results are doubtful; see the notes after them.", "structure": {"origin_choice": 2, "cell": {"a": 3.958, "b": 5.063, "c": 9.21}, "sites": [["Sc", "2a", 0.25, 0.25, 0.1072], ["S", "2b", 0.25, 0.75, 0.073], ["At", "2b", 0.25, 0.75, 0.6519]], "relaxed_in": "r²SCAN+rVV10", "starting_structure": "a guess, made by putting other elements into another crystal's structure, with its cell estimated from like compounds, by learned potentials and a fit to DFT's volumes"}, "values": {"r²SCAN_gap_without_the_coupling_eV": 1.55, "r²SCAN_gap_with_the_coupling_eV": 1.08, "valence_top_at": "Γ", "conduction_bottom_at": "near k = (0.17, 0, 0.5)", "valence_spin_splitting_meV": 0, "valence_spin_splitting_coefficient_α_eV_Å": 0, "conduction_spin_splitting_meV": 0, "conduction_spin_splitting_coefficient_α_eV_Å": 0}, "ground_state": {"method": "r²SCAN+rVV10", "program": "dft", "energy_above_hull_meV_per_atom": 0, "magnetic_order": "none"}, "notes_on_the_results": {"notes": ["Without the coupling, the valence edge at Γ has three levels within 584 meV. With it, the second pair of levels there lies 509 meV lower than the first, and the third 906 meV lower. The closest fit to one threefold level has a split-off energy of 507 meV. That doesn't count as a value, since levels so far apart may be unrelated, and fit by chance.", "Without the coupling, the conduction edge isn't a threefold level that lies clear of the other bands, so it gets no split-off energy."]}, "run_times": {"this_property": ["r²SCAN single point, 2 runs (6 atoms): 11 s (60 k-points) and 18 s (210 k-points) on 4 vCPUs (Intel Xeon).", "r²SCAN single point with band energies, 2 runs (6 atoms, 60 k-points): 14 s (bands at 35 k-points) and 27 s (bands at 85 k-points) on 4 vCPUs (Intel Xeon).", "r²SCAN+SOC single point with band energies (6 atoms, 60 k-points, with a search for the band edges over many further k-points): 2.5 min on 16 vCPUs (Intel Xeon).", "Together these used 44 vCPU-minutes."]}}